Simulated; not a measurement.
{"molecule": "Fe(CO)4(NH3)", "what": "How amminetetracarbonyliron ionises, takes up an electron and breaks into ions, in the gas", "formula": "C4H3FeNO4", "ligands": {"CO": "carbonyl", "NH3": "ammine"}, "about": "Each species is calculated as one molecule in vacuum, in its lowest form found. Molecules are chosen to fill series, and some have never been made.", "series": ["The ions of M(CO)4(NH3), in the gas", "The ions of Fe(CO)4L (L neutral), in the gas", "Ions by the loss of CO from M(CO)4(NH3), in the gas", "Ions by the loss of CO from Fe(CO)4L (L neutral), in the gas", "Ions by the loss of NH3 from M(CO)4(NH3), in the gas", "Ions by the loss of L from Fe(CO)4L (L neutral), in the gas"], "method": {"program": "PySCF 2.15.1, with density fitting. Our own code converges most of its orbitals, by direct minimisation, moves the atoms, and does some of its sums in a faster order.", "structures": "Relaxed in ωB97X-D3(BJ) and def2-TZVP (def2-SVP on C and H past 12 atoms), with core potentials beyond Kr, and with diffuse s and p functions for an anion. Differences of its forces gave the harmonic vibrations. Hirshfeld's charges and spins rest on spherical, spin-restricted Hartree–Fock atoms in their ground configurations, with fractional fillings.", "search": "A neutral's shapes, conformers and spins were searched with the learned potential OrbMol-v2, and then with DFT. Each ion was relaxed in its likely spins, first in def2-SVP, from the neutral's structure, from forms that the potential proposed and, with up to 8 atoms, from stretched and bent ones. It's the lowest form that any start reached, even if its bonds changed. Other isomers weren't searched for, and may lie lower.", "energies": "Differences of single points on those structures, with all electrons and scalar relativity (X2C), in x2c-TZVPPall with diffuse s, p and d functions (on H, x2c-TZVPall with a diffuse s). Each electronic state is the lowest found in ωB97X-D3(BJ), and the other methods start from it. Open shells are unrestricted, and so is a singlet where that was found to lower it. The main method is ωB97M-V, whose VV10 term is added after convergence, and B2GP-PLYP is a double hybrid. Each species has the spin that is lowest in ωB97M-V, unless all three other functionals put another lower. PBE0, and r²SCAN more so, tend to spread a hole or an extra electron too widely, which makes such ions too stable. An anion counts only if it holds its electron, in ωB97M-V and at its own structure, since the energy of one that doesn't depends on the basis.", "shared_terms": "Every method's value includes the same spin–orbit shift, from two-component X2C with Boettger's screening, in a split-valence basis, with 30% exact and 70% non-collinear Slater exchange, whose spin part is scaled where a transition metal's spin would otherwise change. In tests that scaling itself lowered a state by up to 0.14 eV (2% of an ionisation energy), and which states had it isn't recorded. The shift can also miss much of a degenerate level's lowering, which matters most in small radicals of heavy metals. Adiabatic values and thresholds are for 0 K, with the same unscaled zero-point energies. Vertical ones have none. An affinity is positive where the anion lies below the neutral.", "neutrals_whose_search_was_refined_in_PBE0-D3(BJ)_in_dft": ["Fe(CO)4(NH3)", "Fe(CO)3(NH3)", "CO", "Fe(CO)4", "NH3"]}, "checks_against_measurements": ["On 24 measured vertical ionisation energies of transition metals' compounds (d⁰ and d¹⁰ halides and oxides, metallocenes and two carbonyls), ωB97M-V is off by a mean of 0.22 eV (2.3%), which passes the limit of 5% that was set beforehand, as do its trends. It had no case like this one, so this counts as unchecked.", "On 23 measured adiabatic ionisation energies of transition metals' compounds (small oxides, carbonyls, Cp compounds and three monofluorides), ωB97M-V is off by a mean of 0.22 eV (2.9%), which passes the limit of 5% that was set beforehand, as do its trends. It had no case like this one, so this counts as unchecked.", "On 36 measured adiabatic electron affinities of transition metals' compounds (mostly oxides and carbonyls, with only two halides), ωB97M-V is off by a mean of 0.20 eV (9.8%), which passes the limit of 12% that was set beforehand, as do its trends. It had no case like this one, so this counts as unchecked.", "On 14 measured vertical detachment energies (two thirds of them of metal halides' closed-shell anions), ωB97M-V is off by a mean of 0.13 eV (2.7%), but that is too few to judge. It gave no value for 1 more. Its mean signed error is -2.0%, and its largest is 0.22 eV. Its differences between related molecules are 17% off, and 5 of the 5 that are clearly not zero have the right sign. The other methods' mean errors are PBE0-D3(BJ) 11.1% on 14, r²SCAN-D4 15.0% on 14, B2GP-PLYP-D3(BJ) 5.4% on 14, CCSD(T) 1.2% on 14.", "On 16 measured thresholds of dissociative ionisation (of halomethanes, three hydrides and three carbonyls), ωB97M-V is off by a mean of 0.25 eV (2.1%), which passes the limit of 3% that was set beforehand, as do its trends. It had no case like this one, so this counts as unchecked.", "Vertical affinities and the other thresholds have no check of their own."], "check_of_the_search": "120 of these molecules, of up to 25 atoms, were drawn at random and calculated again from other starts, with twice the search. Of 63 main-group ones, 59 kept their ionisation energies and adiabatic affinity within 0.05 eV (about 0.5% of an ionisation energy), and in 1 a value changed by over 0.2 eV or only one search found the ion. Of 57 with a transition metal, 54 kept their ionisation energies and adiabatic affinity within 0.05 eV (about 0.5% of an ionisation energy), and in none a value changed by over 0.2 eV or only one search found the ion.", "check_in_a_second_code": "Psi4 1.11 repeated ωB97M-V's single points for 56 small molecules drawn at random, from its own first guess and with no search for the electronic state. Of 99 adiabatic ionisation energies and affinities, 88 agree within 0.02 eV (about 0.2% of an ionisation energy, or 1% of an affinity), and 9 differ by over 0.1 eV. In 8 of those Psi4's total energies are the higher, as they would be if it stopped in a higher state. The median difference is 0.3 meV. ", "doubts": ["Some of these results are doubtful; see the notes after them."], "ionisation": {"vertical_ionisation_energy": {"eV": {"ωB97M-V": 7.3, "PBE0-D3(BJ)": 7.49, "r²SCAN-D4": 7.74, "B2GP-PLYP-D3(BJ)": 8.7}, "agreement": "They agree on its sign, and span 1.40 eV (19% of ωB97M-V's).", "of_which_eV": {"spin–orbit": -0.01}}, "adiabatic_ionisation_energy": {"eV": {"ωB97M-V": 6.4, "PBE0-D3(BJ)": 6.7, "r²SCAN-D4": 7.15, "B2GP-PLYP-D3(BJ)": 8.11}, "agreement": "They agree on its sign, and span 1.71 eV (27% of ωB97M-V's).", "of_which_eV": {"zero-point": -0.02, "spin–orbit": 0.0}}, "the_ion's_relaxation_from_the_neutral's_structure_in_ωB97M-V_eV": -0.88, "the_orbital_that_is_emptied_in_ωB97M-V": {"percent_on": {"Fe 3d": 61, "C 2p": 19, "O 2p": 13, "C 2s": 4}, "rms_radius_Å": 1.5, "without_that_electron_it_is_a": "doublet"}}, "attachment": {"vertical_electron_affinity": {"eV": {"ωB97M-V": 0.07, "PBE0-D3(BJ)": 0.4, "r²SCAN-D4": 0.63, "B2GP-PLYP-D3(BJ)": 0.23}, "agreement": "They agree on its sign, and span 0.56 eV (800% of ωB97M-V's).", "of_which_eV": {"spin–orbit": 0.0}}, "adiabatic_electron_affinity": {"the_ion_is": "loosely held pieces", "eV": {"ωB97M-V": 1.25, "PBE0-D3(BJ)": 1.48, "r²SCAN-D4": 1.67, "B2GP-PLYP-D3(BJ)": -0.07}, "agreement": "They disagree on its sign, and span 1.74 eV (139% of ωB97M-V's).", "of_which_eV": {"zero-point": 0.14, "spin–orbit": 0.0}}, "anion's_vertical_detachment_energy": {"the_ion_is": "loosely held pieces", "eV": {"ωB97M-V": 2.83, "PBE0-D3(BJ)": 3.03, "r²SCAN-D4": 3.28, "B2GP-PLYP-D3(BJ)": 2.63}, "agreement": "They agree on its sign, and span 0.65 eV (23% of ωB97M-V's).", "of_which_eV": {"spin–orbit": 0.0}}, "the_ion's_relaxation_from_the_neutral's_structure_in_ωB97M-V_eV": -1.05, "the_extra_electron's_orbital_in_the_relaxed_anion_in_ωB97M-V": {"percent_on": {"Fe 3d": 50, "C 2p": 26, "O 2p": 17}, "rms_radius_Å": 1.7, "without_that_electron_it_is_a": "triplet"}, "notes": ["Fe(CO)4(NH3)⁻ has 1 stretched or broken Fe–N bond (3.99 Å). Without the long bond, its pieces are C4FeO4 (Hirshfeld charge -0.97) and NH3 (Hirshfeld charge -0.03).", "A spectrum is unlikely to show the adiabatic value, since that form is so unlike the neutral, and a barrier may lie between them."]}, "breaking": {"a_threshold_is": "The least energy that an electron has to bring, for two parts at rest in their lowest forms. An ion can appear later than that, since no barrier or rate of breaking is calculated, and attachment happens only at the molecule's resonances, which aren't calculated either. A negative threshold means that the step gives out energy. To break a bond into neutrals or an ion pair, an electron usually has to excite the molecule first, which can take several eV more than the energy given. Only the breaks that are listed were calculated, and another, such as one within a ligand or the loss of H2 or HX, may need less.", "breaks": [{"parts": [{"species": "Fe(CO)3(NH3)", "name": "amminetricarbonyliron", "spins": {"Fe(CO)3(NH3)": "triplet", "Fe(CO)3(NH3)⁺": "quartet", "Fe(CO)3(NH3)⁻": "doublet"}, "in_ωB97M-V_eV": {"adiabatic ionisation energy": 6.07, "adiabatic electron affinity": 0.44}}, {"species": "CO", "name": "carbon monoxide", "spins": {"CO": "singlet", "CO⁺": "doublet"}, "in_ωB97M-V_eV": {"adiabatic ionisation energy": 14.21}, "notes": ["No form of CO⁻ was found that holds its electron and lies less than 1 eV above CO, in ωB97X-D3(BJ) and without zero-point energy."]}], "thresholds": [{"bond dissociation energy at 0 K": "Fe(CO)4(NH3) → Fe(CO)3(NH3) + CO", "eV": {"ωB97M-V": 0.94, "PBE0-D3(BJ)": 1.11, "r²SCAN-D4": 1.47, "B2GP-PLYP-D3(BJ)": 3.09}, "agreement": "They agree on its sign, and span 2.15 eV (229% of ωB97M-V's).", "of_which_eV": {"zero-point": -0.16, "spin–orbit": 0.0}}, {"dissociative ionisation": "e⁻ + Fe(CO)4(NH3) → Fe(CO)3(NH3)⁺ + CO + 2 e⁻", "eV": {"ωB97M-V": 7.01, "PBE0-D3(BJ)": 7.59, "r²SCAN-D4": 8.64, "B2GP-PLYP-D3(BJ)": 9.39}, "agreement": "They agree on its sign, and span 2.38 eV (34% of ωB97M-V's).", "of_which_eV": {"zero-point": -0.19, "spin–orbit": 0.0}, "dissociation_energy_of_Fe(CO)4(NH3)⁺_into_these_in_ωB97M-V_eV": 0.61}, {"dissociative ionisation": "e⁻ + Fe(CO)4(NH3) → Fe(CO)3(NH3) + CO⁺ + 2 e⁻", "eV": {"ωB97M-V": 15.15, "PBE0-D3(BJ)": 15.09, "r²SCAN-D4": 15.3, "B2GP-PLYP-D3(BJ)": 17.11}, "agreement": "They agree on its sign, and span 2.02 eV (13% of ωB97M-V's).", "of_which_eV": {"zero-point": -0.15, "spin–orbit": 0.0}, "dissociation_energy_of_Fe(CO)4(NH3)⁺_into_these_in_ωB97M-V_eV": 8.75}, {"dissociative attachment": "e⁻ + Fe(CO)4(NH3) → Fe(CO)3(NH3)⁻ + CO", "eV": {"ωB97M-V": 0.49, "PBE0-D3(BJ)": 0.48, "r²SCAN-D4": 0.47, "B2GP-PLYP-D3(BJ)": 2.75}, "agreement": "They agree on its sign, and span 2.28 eV (465% of ωB97M-V's).", "of_which_eV": {"zero-point": -0.19, "spin–orbit": 0.0}, "dissociation_energy_of_Fe(CO)4(NH3)⁻_into_these_in_ωB97M-V_eV": 1.74}, {"ion pair": "e⁻ + Fe(CO)4(NH3) → Fe(CO)3(NH3)⁻ + CO⁺ + e⁻", "eV": {"ωB97M-V": 14.71, "PBE0-D3(BJ)": 14.46, "r²SCAN-D4": 14.3, "B2GP-PLYP-D3(BJ)": 16.77}, "agreement": "They agree on its sign, and span 2.47 eV (17% of ωB97M-V's).", "of_which_eV": {"zero-point": -0.18, "spin–orbit": 0.0}}]}, {"parts": [{"species": "Fe(CO)4", "name": "tetracarbonyliron", "spins": {"Fe(CO)4": "triplet", "Fe(CO)4⁺": "doublet", "Fe(CO)4⁻": "doublet"}, "in_ωB97M-V_eV": {"adiabatic ionisation energy": 6.96, "adiabatic electron affinity": 1.92}}, {"species": "NH3", "name": "ammonia", "spins": {"NH3": "singlet", "NH3⁺": "doublet"}, "in_ωB97M-V_eV": {"adiabatic ionisation energy": 10.12}, "notes": ["No form of NH3⁻ was found that holds its electron and lies less than 1 eV above NH3, in ωB97X-D3(BJ) and without zero-point energy."]}], "thresholds": [{"bond dissociation energy at 0 K": "Fe(CO)4(NH3) → Fe(CO)4 + NH3", "eV": {"ωB97M-V": 0.88, "PBE0-D3(BJ)": 0.91, "r²SCAN-D4": 1.13, "B2GP-PLYP-D3(BJ)": 2.28}, "agreement": "They agree on its sign, and span 1.40 eV (159% of ωB97M-V's).", "of_which_eV": {"zero-point": -0.18, "spin–orbit": 0.0}}, {"dissociative ionisation": "e⁻ + Fe(CO)4(NH3) → Fe(CO)4⁺ + NH3 + 2 e⁻", "eV": {"ωB97M-V": 7.83, "PBE0-D3(BJ)": 8.21, "r²SCAN-D4": 8.88, "B2GP-PLYP-D3(BJ)": 9.84}, "agreement": "They agree on its sign, and span 2.01 eV (26% of ωB97M-V's).", "of_which_eV": {"zero-point": -0.15, "spin–orbit": 0.0}, "dissociation_energy_of_Fe(CO)4(NH3)⁺_into_these_in_ωB97M-V_eV": 1.43}, {"dissociative ionisation": "e⁻ + Fe(CO)4(NH3) → Fe(CO)4 + NH3⁺ + 2 e⁻", "eV": {"ωB97M-V": 10.99, "PBE0-D3(BJ)": 10.93, "r²SCAN-D4": 11.07, "B2GP-PLYP-D3(BJ)": 12.33}, "agreement": "They agree on its sign, and span 1.40 eV (13% of ωB97M-V's).", "of_which_eV": {"zero-point": -0.23, "spin–orbit": 0.0}, "dissociation_energy_of_Fe(CO)4(NH3)⁺_into_these_in_ωB97M-V_eV": 4.59}, {"dissociative attachment": "e⁻ + Fe(CO)4(NH3) → Fe(CO)4⁻ + NH3", "eV": {"ωB97M-V": -1.05, "PBE0-D3(BJ)": -1.27, "r²SCAN-D4": -1.45, "B2GP-PLYP-D3(BJ)": 0.2}, "agreement": "They disagree on its sign, and span 1.65 eV (157% of ωB97M-V's).", "of_which_eV": {"zero-point": -0.17, "spin–orbit": 0.0}, "dissociation_energy_of_Fe(CO)4(NH3)⁻_into_these_in_ωB97M-V_eV": 0.2}, {"ion pair": "e⁻ + Fe(CO)4(NH3) → Fe(CO)4⁻ + NH3⁺ + e⁻", "eV": {"ωB97M-V": 9.07, "PBE0-D3(BJ)": 8.75, "r²SCAN-D4": 8.49, "B2GP-PLYP-D3(BJ)": 10.25}, "agreement": "They agree on its sign, and span 1.76 eV (19% of ωB97M-V's).", "of_which_eV": {"zero-point": -0.22, "spin–orbit": 0.0}}]}], "notes": ["In ωB97M-V the lowest dissociative ionisation here is e⁻ + Fe(CO)4(NH3) → Fe(CO)3(NH3)⁺ + CO + 2 e⁻, at 7.01 eV. It's the lowest in the other methods too.", "In ωB97M-V the lowest dissociative attachment here is e⁻ + Fe(CO)4(NH3) → Fe(CO)4⁻ + NH3, at -1.05 eV. It's the lowest in the other methods too."]}, "structures": [{"species": "Fe(CO)4(NH3)", "spin": "singlet", "in_ωB97X-D3(BJ)": {"parts": [{"part": "Fe", "count": 1, "Hirshfeld_charge_e": -0.08}, {"part": "CO", "count": 3, "distances_Å": {"Fe–C": 1.808}, "Hirshfeld_charge_e": -0.07}, {"part": "CO", "count": 1, "distances_Å": {"Fe–C": 1.782}, "Hirshfeld_charge_e": 0.0}, {"part": "NH3", "count": 1, "distances_Å": {"Fe–N": 2.089}, "Hirshfeld_charge_e": 0.3}], "angles_degrees": {"C–Fe–C": [91, 120], "C–Fe–N": [89, 180]}, "zero_point_energy_eV": 1.999, "atoms_Å": "Fe 0.000 0.000 0.000; C 0.142 1.676 -0.664; O 0.235 2.741 -1.083; C 1.308 -1.209 -0.311; O 2.140 -1.976 -0.502; C -1.411 -0.451 1.037; O -2.305 -0.738 1.698; C -0.876 -0.529 -1.459; O -1.439 -0.868 -2.395; N 1.023 0.625 1.710; H 1.947 0.976 1.481; H 0.524 1.368 2.188; H 1.142 -0.136 2.370"}}, {"species": "Fe(CO)4(NH3)⁺", "spin": "doublet", "⟨S²⟩_in_ωB97M-V": 0.76, "spins_relaxed": ["doublet", "quartet"], "starts_relaxed": {"by the learned potential": 36, "by DFT": 5}, "in_ωB97X-D3(BJ)": {"parts": [{"part": "Fe", "count": 1, "Hirshfeld_charge_e": 0.07, "Hirshfeld_spin": 0.91}, {"part": "CO", "count": 2, "distances_Å": {"Fe–C": 1.893}, "Hirshfeld_charge_e": 0.16, "Hirshfeld_spin": 0.02}, {"part": "CO", "count": 1, "distances_Å": {"Fe–C": 1.936}, "Hirshfeld_charge_e": 0.13, "Hirshfeld_spin": 0.02}, {"part": "CO", "count": 1, "distances_Å": {"Fe–C": 1.853}, "Hirshfeld_charge_e": 0.13, "Hirshfeld_spin": 0.01}, {"part": "NH3", "count": 1, "distances_Å": {"Fe–N": 2.071}, "Hirshfeld_charge_e": 0.35, "Hirshfeld_spin": 0.01}], "angles_degrees": {"C–Fe–C": [89, 96, 97, 169], "C–Fe–N": [90, 99, 164]}, "zero_point_energy_eV": 1.978, "atoms_Å": "Fe 0.000 0.000 0.000; C -0.565 1.776 -0.328; O -0.922 2.829 -0.518; C 0.858 -1.683 0.115; O 1.350 -2.694 0.190; C -1.591 -0.530 0.967; O -2.515 -0.837 1.537; C -0.595 -0.462 -1.693; O -0.962 -0.747 -2.723; N 1.134 0.670 1.599; H 2.043 1.006 1.282; H 0.709 1.443 2.107; H 1.325 -0.047 2.295"}}, {"species": "Fe(CO)4(NH3)⁻", "spin": "doublet", "⟨S²⟩_in_ωB97M-V": 0.78, "starts_relaxed": {"by the learned potential": 17, "by DFT": 2}, "in_ωB97X-D3(BJ)": {"parts": [{"part": "Fe", "count": 1, "Hirshfeld_charge_e": -0.15, "Hirshfeld_spin": 0.83}, {"part": "CO", "count": 3, "distances_Å": {"Fe–C": 1.782}, "Hirshfeld_charge_e": -0.22, "Hirshfeld_spin": 0.06}, {"part": "CO", "count": 1, "distances_Å": {"Fe–C": 1.772}, "Hirshfeld_charge_e": -0.18, "Hirshfeld_spin": -0.01}, {"part": "NH3", "count": 1, "distances_Å": {"Fe–N": 3.992}, "Hirshfeld_charge_e": -0.03, "Hirshfeld_spin": 0.0}], "angles_degrees": {"C–Fe–C": [98, 99, 116, 117, 119], "C–Fe–N": [61, 79, 158]}, "zero_point_energy_eV": 1.863, "atoms_Å": "Fe 0.000 0.000 0.000; C 0.205 1.762 0.177; O 0.397 2.899 0.333; C 1.452 -0.520 0.872; O 2.401 -0.848 1.457; C -1.234 -0.838 0.982; O -1.999 -1.411 1.643; C 0.363 -0.710 -1.598; O 0.647 -1.190 -2.617; N 0.720 1.520 3.621; H 0.087 1.039 2.984; H 0.967 2.375 3.131; H 1.562 0.951 3.622"}}], "notes_on_the_results": {"doubts": ["ωB97M-V lies 0.58 eV outside the other functionals' range for e⁻ + Fe(CO)4(NH3) → Fe(CO)3(NH3)⁺ + CO + 2 e⁻ (and over 0.3 eV for the adiabatic ionisation energy and 1 more threshold), so the main value is unsure. In smaller compounds of transition metals where it did so, CCSD(T) usually lay towards the others.", "The double hybrid lies 2.25 eV outside the other functionals' range for e⁻ + Fe(CO)4(NH3) → Fe(CO)3(NH3)⁻ + CO (and over 0.6 eV for the vertical ionisation energy, the adiabatic ionisation energy, the adiabatic electron affinity and 9 more thresholds). Either side may be wrong, as where one determinant describes a species badly.", "In the reference determinant of B2GP-PLYP-D3(BJ), Fe(CO)4(NH3)⁻ is a mixture of spins (⟨S²⟩ is 1.77, against 0.75 for a pure doublet), which makes B2GP-PLYP-D3(BJ) less sure.", "In the reference determinant of B2GP-PLYP-D3(BJ), Fe(CO)3(NH3) is a mixture of spins (⟨S²⟩ is 2.81, against 2.00 for a pure triplet), which makes B2GP-PLYP-D3(BJ) less sure.", "The methods disagree on the spin of Fe(CO)3(NH3)⁺: the doublet is lower in r²SCAN-D4 and B2GP-PLYP-D3(BJ), by up to 0.24 eV. The relaxed Fe(CO)3(NH3)⁺ is taken as the quartet in every method.", "In ωB97M-V, Fe(CO)3(NH3)⁻ is a mixture of spins (⟨S²⟩ is 0.91, against 0.75 for a pure doublet), and no energy is corrected for that.", "The methods disagree on the spin of Fe(CO)4: the singlet is lower in B2GP-PLYP-D3(BJ), by up to 1.11 eV. The relaxed Fe(CO)4 is taken as the triplet in every method.", "In the reference determinant of B2GP-PLYP-D3(BJ), Fe(CO)4 is a mixture of spins (⟨S²⟩ is 2.44, against 2.00 for a pure triplet), which makes B2GP-PLYP-D3(BJ) less sure.", "The methods disagree on the spin of Fe(CO)4⁺: the quartet is lower in ωB97M-V, by up to 0.05 eV. The relaxed Fe(CO)4⁺ is taken as the doublet in every method.", "In the reference determinant of B2GP-PLYP-D3(BJ), Fe(CO)4⁻ is a mixture of spins (⟨S²⟩ is 1.73, against 0.75 for a pure doublet), which makes B2GP-PLYP-D3(BJ) less sure.", "In the reference determinant of B2GP-PLYP-D3(BJ), Fe(CO)4(NH3) at the anion's structure is a mixture of spins (⟨S²⟩ is 2.31, against 2.00 for a pure triplet), which makes B2GP-PLYP-D3(BJ) less sure.", "In B2GP-PLYP-D3(BJ) the vertical affinity is above the adiabatic one, by up to 0.44 eV in electronic energy, which a method's own lowest structures and states couldn't give. These are single points on ωB97X-D3(BJ)'s, so at least one of the two values is poor there."]}, "run_times": ["ωB97X-D3(BJ) relaxations of a neutral species, with its vibrations, and its single points in four functionals and with spin–orbit coupling, and its ions at that structure, its Hartree–Fock orbitals and its dipole in small fields, in PySCF, 3 runs (9 to 13 atoms): 1,054 to 2,067 s each on 8 vCPUs (AMD EPYC, Intel Xeon).", "search over the ions' shapes, conformers and spins, with the learned potential OrbMol-v2, 4 runs (4 to 13 atoms): 15 to 65 s each on 4 vCPUs (AMD EPYC).", "ωB97X-D3(BJ) relaxations of a cation, with its vibrations, and its single points in four functionals and with spin–orbit coupling, in PySCF, 3 runs (9 to 13 atoms): 1,408 to 1,771 s each on 8 vCPUs (AMD EPYC).", "ωB97X-D3(BJ) relaxations of an anion, with its vibrations, and its single points in four functionals and with spin–orbit coupling, in PySCF, 3 runs (9 to 13 atoms): 2,452 to 3,029 s each on 8 vCPUs (AMD EPYC, Intel Xeon).", "ωB97X-D3(BJ) relaxations of a neutral species, with its vibrations, and its single points in four functionals and with spin–orbit coupling, and its ions at that structure, its Hartree–Fock orbitals and its dipole in small fields, in PySCF, 2 runs (2 to 4 atoms): 21 to 23 s each on 4 vCPUs (AMD EPYC).", "ωB97X-D3(BJ) relaxations of a cation, with its vibrations, and its single points in four functionals and with spin–orbit coupling, in PySCF, 2 runs (2 to 4 atoms): 26 to 30 s each on 4 vCPUs (AMD EPYC).", "ωB97X-D3(BJ) relaxations of an anion, in PySCF, 2 runs (2 to 4 atoms): 14 to 21 s each on 4 vCPUs (AMD EPYC)."]}